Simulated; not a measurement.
{"formula": "SrLaFeRuO6", "space_group": "Pc", "property": "piezoelectric response", "method": {"name": "r²SCAN+U (U = 2.5 eV on Fe), from the Berry phases and stresses of strained cells, the Born charges and the vibrations at Γ, at 0 K, with those charges from Berry phases, and with the electronic permittivity in HSE06, in its magnetic order", "program": "dft", "known_error": "In our tests of r²SCAN on three crystals like wurtzite, d₃₃ was 2 to 20% from the measured one, and a soft crystal's coefficients, or those whose electrons' and atoms' parts largely cancel, can be much further off; none of those tests was on a magnet."}, "notes": ["Perturbation theory here doesn't take r²SCAN with spin, so the electronic permittivity, on which k² and g rest in part, is HSE06's. In our tests HSE06's electronic permittivity was 5% below the measured one in MnO, and 7 to 25% below PBEsol+U's in four oxides.", "The coefficients are the independent ones of one domain, in Voigt's notation, with x along a and y in the plane of a and b. e is for a held strain, and d for a free crystal. Both change sign in the inverted crystal.", "The remaining notes are on the crystal's structure and ground state.", "r²SCAN+U can choose the wrong magnetic order, or give one to a crystal that really has none."], "caution": "The crystal's structure or ground state is in some doubt; see the notes after the results.", "structure": {"cell": {"a": 5.558, "b": 5.549, "c": 9.713, "beta": 125.36}, "sites": [["Sr", "2a", 0, 0.2252, 0], ["La", "2a", 0.4952, 0.2844, 0.5031], ["Fe", "2a", 0.7474, 0.244, 0.2502], ["Ru", "2a", 0.2458, 0.2495, 0.7506], ["O", "2a", 0.001, 0.4752, 0.7826], ["O", "2a", 0.0768, 0.0311, 0.2863], ["O", "2a", 0.4352, 0.477, 0.2214], ["O", "2a", 0.4986, 0.0376, 0.7125], ["O", "2a", 0.5541, 0.262, 1.002], ["O", "2a", 0.927, 0.2425, 0.4993]], "relaxed_in": "r²SCAN+U (U = 2.5 eV on Fe)", "starting_structure": "a calculated one from the Materials Project"}, "values": {"largest_longitudinal_e_C_per_m2": 0.41, "largest_longitudinal_d_pC_per_N": 1.9, "largest_shear_d_pC_per_N": 2.8, "size_of_hydrostatic_d_pC_per_N": 1.3, "largest_longitudinal_g_mV_m_per_N": 7.6, "largest_thickness_coupling_k2_percent": 0.2, "largest_shear_thickness_coupling_k2_percent": 0.2, "largest_clamped_film_e31f_C_per_m2": 0.24, "largest_harvesting_figure_GPa": 0.26, "e_C_per_m2": {"e11": -0.29, "e12": -0.37, "e13": 0.02, "e15": 0.08, "e24": 0.06, "e26": -0.23, "e31": 0.08, "e32": -0.03, "e33": -0.05, "e35": -0.14}, "d_pC_per_N": {"d11": -0.8, "d12": -1.5, "d13": 1.0, "d15": 1.0, "d24": 0.7, "d26": -2.7, "d31": 0.5, "d32": -0.3, "d33": -0.3, "d35": -1.9}, "elastic_constants_GPa": {"C11": 272, "C12": 141, "C13": 141, "C22": 250, "C23": 114, "C33": 291, "C44": 81.6, "C55": 73.2, "C66": 83.0, "C15": -13.5, "C25": 2.7, "C35": 5.2, "C46": -1.5}}, "ground_state": {"method": "r²SCAN+U", "program": "dft", "energy_above_hull_meV_per_atom": 8, "magnetic_order": "antiferromagnetic"}, "notes_on_the_results": {"notes": ["The longitudinal e is largest in size along (x, y, z) = (−0.73, 0.65, 0.20), at +0.41 C/m². Of that, +0.14 comes from the electrons with the atoms held, and +0.27 from the atoms' shifts, to which the vibration at 151 cm⁻¹ (41% O, 29% Ru, 16% La and 12% Fe, by kinetic energy) gives +0.16.", "A plate's most nearly longitudinal thickness vibration has a coupling k² of up to 0.2%, with the plate's normal along (x, y, z) = (−0.74, 0.65, 0.17). Along it, the static permittivity with the cell held is 27.7, and the stiffness against stretching is 288 GPa. A shear thickness vibration's k² is up to 0.2%, with the normal along (x, y, z) = (−0.03, 0.97, 0.22). Its motion is along (x, y, z) = (0.94, 0.13, −0.32), with an e of 0.22 C/m² in size and a stiffness at zero field of 82.9 GPa. The static permittivity along that normal is 29.1.", "In a film that its substrate holds in the plane, the transverse coefficient e₃₁,f, which is the charge on its faces for a stretch in the plane, is up to 0.24 C/m² in size, with the film's normal along (x, y, z) = (0.96, 0.00, 0.29). With that normal, e₃₁,f is −0.24 C/m² for a stretch along (x, y, z) = (0.00, 1.00, 0.00), against +0.08 for one across that. Of the −0.24, +0.26 comes from the electrons with the atoms held, and −0.50 from the atoms' shifts. The harvesting figure e₃₁,f²/ε is up to 0.26 GPa, with the normal along (x, y, z) = (0.95, 0.00, 0.31), where the film's relative permittivity is 25.6.", "In size, the largest longitudinal d is 1.9 pC/N, along (x, y, z) = (−0.65, 0.74, 0.18). The largest voltage coefficient g of a plate with electrodes on its faces, which is d over the free crystal's permittivity, both along its normal, is 7.6 mV m/N, along (x, y, z) = (−0.67, 0.72, 0.18). The largest shear coefficient of any cut is 2.8 pC/N in size, with the field along b, and the shear in a plane that contains the field. The hydrostatic coefficient, which is the polarisation that an equal pressure on all sides gives, is 1.3 pC/N in size.", "For comparison, the crystal was relaxed again and calculated wholly in PBEsol, with a U of 3.5 eV on Fe and 3.5 eV on Ru. Its volume there is 1.2% smaller. Its gap on the k-mesh is then 1.06 eV. That gives a largest longitudinal e of 0.21 C/m² and d of 1.2 pC/N. That relaxation, and any run in PBEsol with phonons or Berry phases, count in this record's times, but not in its values.", "The remaining notes are on the crystal's structure and ground state.", "Against the structure on which the magnetic orders were first compared, the lowest one's relaxation shifts atoms by up to 0.05 Å.", "The crystal has moments on Ru, which has no U, and in our tests on such compounds the gap in r²SCAN+U was typically a third of HSE06's.", "The ground state leaves out spin–orbit coupling, which is strong on Ru, and can change or remove the moments, and with them the order and any gap."]}, "run_times": {"this_property": ["r²SCAN+U finite-difference Γ-point phonons with their ground state (40 atoms, 90 k-points, spin-polarised): 67 min on 16 vCPUs (AMD EPYC).", "r²SCAN+U single point with Berry-phase polarisation, 70 runs (40 atoms, spin-polarised): from 75 s to 13 min (both of those: 140 k-points) on 16 vCPUs, summing to 3.5 h.", "HSE06 single point (40 atoms, 16 k-points, spin-polarised): 18 min on 16 vCPUs (AMD EPYC).", "HSE06 DFPT permittivity and Born charges with their ground state (40 atoms, 16 k-points, further k-points of its own for the field's response, spin-polarised): 29 min on 32 vCPUs (Intel Xeon).", "PBEsol+U single point, 2 runs (40 atoms, 16 k-points, spin-polarised): 25 to 32 s each on 4 vCPUs (AMD EPYC).", "PBEsol+U single point (40 atoms, 90 k-points, spin-polarised): 46 s on 16 vCPUs (AMD EPYC).", "PBEsol+U search for the lowest filling of the orbitals (40 atoms, 6 k-points, spin-polarised, light settings): 4.9 min on 4 vCPUs (AMD EPYC).", "PBEsol+U relaxation (40 atoms, 16 k-points, spin-polarised, 7 steps): 30 s on 16 vCPUs (AMD EPYC).", "PBEsol+U single point with band energies, 2 runs (40 atoms, 90 k-points, spin-polarised): 5.7 min (bands at 75 k-points) and 7.1 min (bands at 44 k-points) on 16 vCPUs (Intel Xeon).", "PBEsol+U DFPT Γ-point phonons, permittivity and Born charges with their ground state (40 atoms, 48 k-points, further k-points of its own for the field's response, spin-polarised): 24 min on 16 vCPUs (AMD EPYC).", "PBEsol+U single point with Berry-phase polarisation, 9 runs (40 atoms, 90 k-points, spin-polarised): 83 s to 5.1 min each on 16 vCPUs, summing to 23 min.", "Together these used 111 vCPU-hours."]}}